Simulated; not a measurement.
{"material": "amorphous SiO₂/largely crystalline HfO₂ with an oxide layer of 75% Tm and 25% In", "family": "dipole layers between amorphous silica and largely crystalline hafnia", "design": {"dopant": "Tm", "codopant": "In", "share": 25}, "added_cations_1e14_per_cm2": {"In": 1.81, "Tm": 5.44}, "method": "Learned potentials made this structure. NEP89 quenched the two films, and PET-MAD relaxed them, and then, with every mass set to 25 u, melted the middle of the stack at 5000 K, held it at 3200 K for 4.5 ps, cooled it to 1400 K in 9 ps and then to 100 K, and relaxed it. r²SCAN in our DFT code at 500 eV (PAW, Γ point, dipole correction) then relaxed it for up to 12 steps, towards 0.12 eV/Å. Atoms tagged 0 stayed where the potentials put them, and those tagged 2 moved as one body. The undoped stacks' and crystalline oxides' values were calculated beforehand in our DFT code, with the same PAW files. A threshold shift is the vacuum step of a blank, which is the same stack with a layer of HfO₂, less this stack's. The learned potential is poor for open 4f shells, so it melted Lu in place of Tm, and only the DFT relaxation tells the two apart. There Tm is trivalent, with its 4f electrons held in the core, so their levels are left out of the gap.", "check_against_measurements": "This method missed its check: for six elements, differences between mean shifts were 0.32 V off, where 0.25 was allowed and predicting no change gives 0.44. That supports a large change's direction, and not its size. The other quantities are unchecked. No measured shift was compared for In. No measured shift was compared for Tm.", "limits": "There is no silicon channel, gate metal or fixed charge, and the layer was put at the interface by hand. The potentials have no explicit long-range electrostatics. PET-MAD's energies favour large dipoles more than r²SCAN's do, so it probably exaggerates differences between layers. The slab's free faces can set its gap. The melt's height is fixed by an assumed volume for each oxide, which the added thickness mostly repeats.", "note": "This is one small glass. Its step scatters from glass to glass by 0.6 to 1.2 V, depending on the layer, so only the mean of many is a prediction. A state's shares are as our DFT code divides it among the atoms, and another division would give other shares.", "caution": "Some of these results are doubtful; see the notes after them.", "zero_of_the_shifts": "The blank only adds HfO₂ to HfO₂, which should shift nothing, yet its vacuum step lies 0.26 ± 0.05 V from that of the stack with no layer, for an unknown cause. So the zero of these shifts is unsure by about that much, and those from the blank were mostly more negative than the measured ones. This layer's mean shift is negative from the blank and positive from the stack with no layer, so the calculation doesn't show which way it moves a threshold.", "threshold_shift_of_all_cells_V": {"mean": -0.171, "standard_error": 0.075, "cells": 128, "mean_from_the_stack_with_no_layer": 0.094}, "r2SCAN": {"vacuum_step_hafnia_less_silica_eV": -2.049, "slab_gap_eV": 3.631, "highest_filled_state_shares": {"Si": 0.01, "O": 0.96, "Hf": 0.01, "Tm": 0.02, "In": 0.01}, "lowest_empty_state_shares": {"Si": 0.02, "O": 0.52, "Hf": 0.06, "Tm": 0.04, "In": 0.36}, "threshold_shift_V": 0.208, "largest_force_left_eV_per_angstrom": 0.106, "dopants": {"In": {"effective_coordination_number": 4.64, "oxygen_bond_angstrom": 2.149, "share_of_its_oxygens_on_Si": 0.33, "share_of_its_oxygens_on_Hf": 0.56}, "Tm": {"effective_coordination_number": 5.09, "oxygen_bond_angstrom": 2.196, "share_of_its_oxygens_on_Si": 0.58, "share_of_its_oxygens_on_Hf": 0.42}}, "Si_O_Si_bridges": 40, "oxygens_on_one_Si": 16, "O_O_bonds": 0}, "structure_from_the_learned_potentials": {"cell_angstrom": [10.5, 10.5, 29.0], "elements": "Si O O O O Si Si O O O Si O Si O O Si Si O Si Si O O O O O O O Si O O Si O O O O O O O Si O Si Si O O Si O Si O O O O Si O O O O Si O O O Si O O Si O O Si O O Si Si Si O O O O Hf O O Hf Hf O O O O O Hf O O O O O Hf O O O Hf O O O O O O Hf O O Hf Hf Hf O O O O O Hf O O Hf Hf Hf O O Hf O O Hf O O O O Hf Hf O O Hf O Hf O Hf Hf O Hf Hf O Tm O O O Tm O Tm O O Tm O O Tm In In O O O Tm O", "tags": "11111010010010001101010101001101001111001001101010010010000111100101101111211121121112111212112221221111212212122111111222222121212211222212222211111111111111111111", "positions_angstrom": [[8.165, 6.328, 16.631], [4.768, 6.59, 14.402], [3.517, 9.2, 10.366], [7.318, 9.601, 12.008], [3.263, 2.789, 13.395], [1.683, 9.349, 5.778], [9.163, 6.812, 9.507], [3.358, 4.165, 8.374], [4.925, 0.256, 5.536], [8.161, 7.817, 10.307], [9.61, 0.079, 5.962], [5.833, 0.377, 8.002], [3.764, 1.326, 12.912], [0.012, 7.313, 8.654], [5.95, 8.423, 5.206], [5.747, 9.278, 8.272], [8.435, 2.302, 9.866], [3.896, 0.423, 14.244], [7.364, 8.308, 6.05], [6.406, 2.569, 12.015], [2.105, 6.207, 7.622], [5.553, 7.549, 11.397], [8.967, 1.576, 5.784], [7.537, 1.693, 12.872], [4.511, 8.769, 7.327], [6.004, 9.292, 9.815], [7.072, 8.589, 7.634], [4.584, 9.181, 5.733], [9.592, 3.409, 9.837], [2.683, 0.637, 11.909], [1.116, 0.447, 8.083], [5.109, 1.608, 12.028], [8.209, 4.13, 6.475], [3.106, 8.949, 5.055], [9.404, 6.836, 15.764], [9.769, 3.788, 14.266], [7.026, 2.812, 10.541], [8.823, 0.96, 10.766], [8.014, 2.541, 6.706], [8.266, 6.064, 8.375], [6.822, 8.493, 10.933], [0.682, 6.831, 7.25], [0.907, 7.991, 6.172], [9.37, 10.434, 13.389], [3.234, 6.86, 13.872], [1.533, 2.036, 8.068], [8.342, 0.365, 12.241], [8.243, 2.182, 8.278], [0.61, 3.731, 11.799], [2.145, 10.183, 7.09], [6.48, 2.259, 6.299], [2.811, 0.207, 10.35], [10.131, 0.107, 7.52], [10.202, 5.732, 6.594], [6.272, 3.936, 12.872], [7.892, 6.78, 5.881], [8.597, 5.654, 6.825], [3.987, 2.076, 7.108], [8.492, 9.428, 5.643], [9.695, 5.835, 10.684], [10.199, 2.815, 15.508], [3.54, 6.53, 9.897], [1.386, 4.922, 9.704], [5.31, 1.259, 6.74], [0.48, 10.253, 5.084], [3.47, 1.529, 9.579], [3.064, 2.584, 8.306], [1.372, 10.453, 9.61], [3.163, 7.569, 12.403], [2.675, 5.5, 8.941], [3.941, 7.725, 10.989], [0.081, 4.472, 10.529], [0.354, 9.621, 16.359], [3.9, 9.649, 16.492], [1.951, 9.347, 22.131], [9.028, 0.323, 18.283], [7.416, 9.491, 18.281], [7.319, 0.168, 20.204], [8.949, 9.347, 22.13], [3.654, 9.605, 18.43], [1.74, 6.777, 19.773], [3.701, 9.02, 23.944], [4.557, 7.812, 18.521], [6.977, 7.425, 16.923], [0.212, 0.272, 20.3], [1.946, 1.374, 21.93], [0.215, 4.202, 18.512], [0.113, 5.498, 20.247], [3.58, 5.88, 20.26], [5.45, 4.095, 22.13], [3.951, 2.657, 19.808], [8.951, 4.098, 22.133], [5.471, 6.604, 19.837], [5.804, 2.606, 15.146], [3.7, 1.328, 23.884], [0.199, 6.58, 23.894], [3.702, 10.459, 22.413], [0.159, 8.071, 20.156], [7.2, 6.578, 23.889], [1.951, 4.098, 22.128], [1.901, 0.452, 18.238], [7.208, 2.753, 20.175], [3.691, 0.138, 20.252], [5.606, 1.481, 19.803], [0.203, 3.769, 23.943], [7.098, 7.971, 19.726], [5.45, 7.874, 23.52], [0.199, 10.461, 22.414], [7.214, 4.102, 18.622], [7.199, 3.769, 23.945], [0.256, 2.745, 20.036], [0.199, 9.022, 23.943], [8.948, 1.375, 21.933], [5.48, 5.278, 18.322], [3.979, 3.52, 17.759], [8.941, 3.123, 18.374], [1.216, 5.984, 18.0], [8.986, 1.658, 19.848], [8.912, 6.986, 19.822], [8.949, 7.875, 23.52], [8.951, 6.626, 21.936], [3.701, 6.578, 23.892], [5.449, 2.623, 23.519], [5.448, 1.374, 21.933], [0.2, 1.328, 23.886], [2.066, 1.78, 19.831], [7.198, 9.02, 23.944], [2.074, 3.403, 18.498], [5.448, 6.622, 21.936], [8.728, 5.726, 18.143], [8.95, 2.623, 23.519], [1.949, 7.876, 23.524], [5.877, 2.673, 18.044], [7.244, 5.446, 20.268], [0.2, 5.213, 22.421], [5.451, 9.345, 22.128], [3.701, 5.212, 22.418], [7.201, 1.327, 23.89], [0.23, 9.609, 18.669], [7.2, 5.21, 22.418], [1.949, 6.626, 21.939], [1.95, 2.623, 23.516], [7.201, 10.461, 22.416], [3.7, 3.769, 23.944], [4.563, 4.252, 14.3], [3.617, 1.894, 16.702], [2.386, 7.581, 15.047], [3.947, 4.858, 16.29], [2.265, 0.462, 15.816], [7.183, 10.134, 16.274], [0.814, 7.394, 16.384], [0.942, 1.918, 14.958], [8.857, 1.948, 15.772], [4.948, 6.773, 16.556], [2.663, 5.346, 13.697], [0.272, 3.843, 16.573], [1.363, 3.737, 13.58], [9.076, 10.378, 15.43], [5.362, 0.765, 15.954], [1.946, 8.375, 18.404], [9.175, 8.32, 18.206], [7.385, 4.96, 16.131], [7.643, 3.437, 14.59], [5.556, 0.007, 18.342]]}, "structure_after_r2SCAN": {"cell_angstrom": [10.5, 10.5, 29.0], "elements": "Si O O O O Si Si O O O Si O Si O O Si Si O Si Si O O O O O O O Si O O Si O O O O O O O Si O Si Si O O Si O Si O O O O Si O O O O Si O O O Si O O Si O O Si O O Si Si Si O O O O Hf O O Hf Hf O O O O O Hf O O O O O Hf O O O Hf O O O O O O Hf O O Hf Hf Hf O O O O O Hf O O Hf Hf Hf O O Hf O O Hf O O O O Hf Hf O O Hf O Hf O Hf Hf O Hf Hf O Tm O O O Tm O Tm O O Tm O O Tm In In O O O Tm O", "tags": "11111010010010001101010101001101001111001001101010010010000111100101101111211121121112111212112221221111212212122111111222222121212211222212222211111111111111111111", "positions_angstrom": [[8.176, 6.294, 16.65], [4.776, 6.596, 14.43], [3.534, 9.206, 10.36], [7.337, 9.594, 12.014], [3.331, 2.774, 13.404], [1.683, 9.349, 5.778], [9.17, 6.802, 9.505], [3.358, 4.165, 8.374], [4.925, 0.256, 5.536], [8.177, 7.81, 10.314], [9.61, 0.079, 5.962], [5.833, 0.377, 8.002], [3.815, 1.306, 12.911], [0.012, 7.313, 8.654], [5.95, 8.423, 5.206], [5.747, 9.278, 8.272], [8.465, 2.285, 9.859], [3.95, 0.392, 14.236], [7.364, 8.308, 6.05], [6.453, 2.545, 12.02], [2.105, 6.207, 7.622], [5.565, 7.549, 11.378], [8.967, 1.576, 5.784], [7.586, 1.67, 12.879], [4.511, 8.769, 7.327], [6.028, 9.303, 9.815], [7.072, 8.589, 7.634], [4.584, 9.181, 5.733], [9.639, 3.372, 9.823], [2.717, 0.638, 11.911], [1.116, 0.447, 8.083], [5.156, 1.588, 12.023], [8.209, 4.13, 6.475], [3.106, 8.949, 5.055], [9.413, 6.793, 15.775], [9.823, 3.718, 14.287], [7.071, 2.805, 10.554], [8.853, 0.938, 10.754], [8.014, 2.541, 6.706], [8.266, 6.064, 8.375], [6.839, 8.492, 10.928], [0.682, 6.831, 7.25], [0.907, 7.991, 6.172], [9.426, 10.41, 13.37], [3.254, 6.862, 13.868], [1.533, 2.036, 8.068], [8.384, 0.341, 12.229], [8.243, 2.182, 8.278], [0.626, 3.738, 11.799], [2.145, 10.183, 7.09], [6.48, 2.259, 6.299], [2.825, 0.212, 10.345], [10.131, 0.107, 7.52], [10.202, 5.732, 6.594], [6.322, 3.904, 12.894], [7.892, 6.78, 5.881], [8.597, 5.654, 6.825], [3.987, 2.076, 7.108], [8.492, 9.428, 5.643], [9.688, 5.808, 10.676], [10.261, 2.75, 15.527], [3.541, 6.527, 9.904], [1.388, 4.927, 9.7], [5.31, 1.259, 6.74], [0.48, 10.253, 5.084], [3.474, 1.54, 9.584], [3.064, 2.584, 8.306], [1.383, 10.457, 9.612], [3.188, 7.584, 12.407], [2.675, 5.5, 8.941], [3.953, 7.731, 10.981], [0.092, 4.459, 10.517], [0.394, 9.599, 16.379], [3.979, 9.562, 16.515], [1.997, 9.372, 22.166], [9.076, 0.294, 18.332], [7.468, 9.462, 18.293], [7.362, 0.167, 20.248], [8.995, 9.372, 22.164], [3.708, 9.594, 18.453], [1.79, 6.765, 19.792], [3.747, 9.046, 23.979], [4.587, 7.801, 18.59], [7.005, 7.404, 16.964], [0.273, 0.27, 20.334], [1.992, 1.4, 21.964], [0.271, 4.17, 18.529], [0.165, 5.489, 20.27], [3.624, 5.863, 20.306], [5.496, 4.121, 22.164], [3.993, 2.638, 19.827], [8.997, 4.124, 22.168], [5.522, 6.584, 19.868], [5.842, 2.576, 15.178], [3.746, 1.353, 23.919], [0.245, 6.605, 23.929], [3.748, 10.485, 22.448], [0.214, 8.06, 20.185], [7.246, 6.604, 23.924], [1.997, 4.124, 22.163], [1.951, 0.416, 18.256], [7.245, 2.746, 20.215], [3.742, 0.127, 20.285], [5.651, 1.465, 19.832], [0.249, 3.794, 23.978], [7.15, 7.951, 19.738], [5.496, 7.9, 23.554], [0.245, 10.487, 22.449], [7.25, 4.08, 18.664], [7.245, 3.794, 23.98], [0.305, 2.734, 20.06], [0.245, 9.048, 23.978], [8.994, 1.4, 21.968], [5.52, 5.258, 18.358], [4.029, 3.457, 17.758], [8.98, 3.107, 18.413], [1.241, 5.963, 18.025], [9.027, 1.648, 19.878], [8.963, 6.964, 19.841], [8.995, 7.9, 23.555], [8.997, 6.652, 21.97], [3.747, 6.604, 23.926], [5.495, 2.649, 23.554], [5.494, 1.399, 21.968], [0.246, 1.354, 23.921], [2.109, 1.759, 19.85], [7.244, 9.045, 23.979], [2.124, 3.366, 18.508], [5.494, 6.647, 21.971], [8.744, 5.701, 18.156], [8.996, 2.649, 23.554], [1.995, 7.901, 23.558], [5.925, 2.642, 18.082], [7.302, 5.441, 20.305], [0.246, 5.239, 22.455], [5.497, 9.371, 22.162], [3.747, 5.238, 22.453], [7.247, 1.353, 23.925], [0.282, 9.592, 18.712], [7.247, 5.236, 22.453], [1.995, 6.652, 21.974], [1.996, 2.649, 23.55], [7.247, 10.487, 22.451], [3.746, 3.795, 23.978], [4.618, 4.253, 14.31], [3.668, 1.81, 16.742], [2.378, 7.576, 15.029], [3.997, 4.82, 16.315], [2.319, 0.368, 15.813], [7.245, 10.094, 16.292], [0.816, 7.385, 16.414], [1.004, 1.855, 14.987], [8.917, 1.888, 15.794], [4.964, 6.772, 16.589], [2.717, 5.336, 13.682], [0.317, 3.786, 16.595], [1.408, 3.704, 13.578], [9.129, 10.329, 15.408], [5.42, 0.72, 15.955], [1.996, 8.347, 18.424], [9.238, 8.284, 18.231], [7.385, 4.939, 16.14], [7.696, 3.386, 14.598], [5.611, -0.019, 18.371]]}, "notes_on_the_results": {"known_limit": "Where our DFT code holds a lanthanide's 4f shell in the core, it uses pslibrary's PAW files with an added f projector. That projector was set by agreement with VASP, so a repeat in VASP isn't wholly independent. "}, "run_times": ["melt and quench of 2 cells with the learned potential PET-MAD, 64 runs (164 atoms): 2,062 to 6,628 s each on 4 vCPUs (AMD EPYC, Intel Xeon).", "r²SCAN relaxation in our DFT code, 128 runs (164 atoms): 166 to 1,168 s each on 16 vCPUs (AMD EPYC, Intel Xeon).", "HSE06 single point in our DFT code, 4 runs (164 atoms): 522 to 1,091 s each on 16 vCPUs (AMD EPYC, Intel Xeon)."]}